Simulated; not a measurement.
{"step": "Si3H8* → SiH3SiH2SiH2* + H*", "covered_by": "PF3*, 7 in the cell, or 4.4 a nm²", "face": "PtSi(011)", "about": "Part of a network of reactions for the thermal atomic layer deposition of PtSi on itself. The slab was cut from the crystal at rev-vdW-DF2's lattice (a = 5.657, b = 3.626, c = 5.967 Å), and is 8.2 Å thick, with its lowest 50% of atoms held and Si outermost. In rev-vdW-DF2 it had the lowest surface energy of 37 endings of 9 low-index faces that aren't polar, each in its smallest cell, at chemical potentials midway between those of the film's equilibria with its two neighbouring solids. In rev-vdW-DF2's tests of this slab with Cl, CO and an adatom, a finer k-mesh than the energies' moved an energy of adsorption by up to 0.02 eV (1.4%), and more held layers by 0.11 eV (9.7%), where the percentages are of those energies' mean size.", "method": "Plane-wave PAW DFT in our DFT code. rev-vdW-DF2 made the structures and vibrations, from starts that learned potentials proposed, and r²SCAN+rVV10, optB88-vdW and RPBE are single points on those structures. optB88-vdW is close kin to rev-vdW-DF2, so their agreement shows little. RPBE has no dispersion, so it binds large fragments too weakly, to the slab and to each other. A star marks what is adsorbed. Energies are electronic, with no zero-point energy unless they say so. PET-MAD ran with D3 dispersion. The slab is Pt48Si48, with its lowest 48 atoms held, in a cell of 1.58 nm² by 27.5 Å, with a dipole correction. Its k-mesh is 2×2 shifted for structures and 2×2 shifted for energies, which are extrapolated from a Gaussian smearing of 0.2 eV. Each energy had a search for lower electronic states. rev-vdW-DF2's also tested for a magnet, and the other methods have spin only where it found one. In a bond or a structure the slab's atoms are marked (s) and the layer's (l), and z is from the slab's highest atom under the layer alone. Atoms count as bonded within 1.22 times the sum of their covalent radii plus 0.1 Å, and hollows of different stacking aren't told apart. Wavenumbers are with the slab held still, so by the reduced mass the stretch of a bond to one of its atoms is too low, by up to about half where that atom is much the lighter. The layer is held still too, so the stretch of a heavy atom's bond to one of its light atoms can be several times too low. The layer's copies are spectators, and whatever the equation names is added to them. Every structure has that same count, which stay whole on the slab but are arranged anew, and its energy is taken against the layer alone, as its own search arranged it, which needn't be the lowest way. What is added can squeeze the spectators into the rest of a small cell, which can cost more than on a wide face at this coverage. Only a metal atom that is added, bare or in a complex, may bond to spectators, and not if one of its ligands is their like. Any other bond to one counts as another species, and so as another step. Whether such a layer would form, or last at a process's temperature, isn't tested here. Each reactant and product is at its lowest found, in a cell of its own with the whole layer. But Si3H8* was sought by landing the free molecule, so a lower form may lie behind a barrier. A path may pass through such a form, and the values still count from the given one.", "the_layer_alone_in_rev-vdW-DF2": {"copies_by_their_bonds": {"P to 1 Pt": 3, "P to 1 Si": 2, "P to 2 Si": 2}}, "search": "The learned potential PET-MAD began 18 scans and 40 guesses with the bonds half made, tried tops in 96 further arrangements of the spectators, and refined the lowest. A further search put DFT's top on the clean face among the spectators. DFT tried only the lowest few paths, and a lower one may exist. Moves between sites, of the spectators too, are taken to be faster than the step.", "known_errors": ["Against 15 barriers of small molecules on Ru, Rh, Ir and NiAl, derived from measurements (three are those of functionals that match molecular beams, one of them RPBE), the mean absolute error was 0.41 eV (46% of the mean size) in rev-vdW-DF2, 0.50 (55%) in r²SCAN+rVV10, 0.35 (39%) in optB88-vdW and 0.16 (18%) in RPBE. On average rev-vdW-DF2 put the 7 from the gas 0.56 eV (77%) too low, the 5 splittings on the surface 0.29 eV (31%) too low and the 3 recombinations 0.28 eV (22%) too high. In rev-vdW-DF2, 29 differences between them of over 0.2 eV (0.87 on average) were 58% off, and 86% had the right sign. So rev-vdW-DF2 missed our pass mark (0.2 eV and 25%, with differences under 50% off and 85% right in sign). RPBE met it. Trends between faces are barely tested. No measured case had a halogen, a precursor or a large ligand, or was on Mo or a silicide.", "That check is of clean faces. Among spectators only two values were checked, water's binding among O on Ru and CO's barrier to burning among O on Rh (with 0.44 of a layer, against the measured 0.5), and the mean absolute error was 0.18 eV (20% of the mean size) in rev-vdW-DF2, 0.33 (37%) in r²SCAN+rVV10, 0.18 (21%) in optB88-vdW and 0.27 (30%) in RPBE. These are too few for a pass.", "A lower arrangement may exist. A fragment that is no step's reactant has seldom had such a start.", "Of 161 random states and tops on covered faces, a search twice as long from another seed found one lower by over 0.1 eV for 29 (18%), by 1.12 eV at most, and only a higher one for 25. It found one for 1 of the 2 that had none.", "In 14 random cases with no spin in the narrower cells, VASP's r²SCAN+rVV10 gave the saddles' heights over their two ends within 0.008 eV of this program's on average (1.0% of their mean size), and 0.04 eV at worst."], "outcome": "The top is a saddle that was converged on DFT's forces, with a negative curvature along its mode. DFT relaxations from its two sides gave the structures before and after it. Those could stop at 0.05 eV/Å, so either may be a shelf and no true minimum. The saddle's mode hardly changes the reacting Si–H distance, so it's mainly another motion, such as a turn, a slide or an approach to the slab.", "top_above_the_reactants_eV": {"covered": {"rev-vdW-DF2": 0.49, "r²SCAN+rVV10": 0.37, "optB88-vdW": 0.64, "RPBE": 0.87, "range": "0.50 eV, 84% of their mean size (0.27 eV without RPBE)"}, "clean": {"rev-vdW-DF2": 0.29, "r²SCAN+rVV10": 0.18, "optB88-vdW": 0.37, "RPBE": 0.42}}, "top_above_the_free_molecule_eV": {"covered": {"r²SCAN+rVV10": -0.1, "optB88-vdW": -0.1, "RPBE": 1.4, "signs": "differ, but only by RPBE's"}, "clean": {"rev-vdW-DF2": -0.2, "r²SCAN+rVV10": -0.33, "optB88-vdW": -0.22, "RPBE": 0.72}}, "top_above_the_products_eV": {"covered": {"r²SCAN+rVV10": 1.48, "optB88-vdW": 1.2, "RPBE": 1.31}, "clean": {"rev-vdW-DF2": 1.66, "r²SCAN+rVV10": 1.86, "optB88-vdW": 1.69, "RPBE": 1.78}}, "reaction_energy_eV": {"covered": {"r²SCAN+rVV10": -1.11, "optB88-vdW": -0.57, "RPBE": -0.44, "signs": "agree"}, "clean": {"rev-vdW-DF2": -1.37, "r²SCAN+rVV10": -1.68, "optB88-vdW": -1.32, "RPBE": -1.36}}, "rise_of_the_top_from_the_clean_face_eV": {"r²SCAN+rVV10": 0.23, "optB88-vdW": 0.13, "RPBE": 0.68, "signs": "agree"}, "rates": {"about": "By transition-state theory, at kT/h over the highest in free energy of the top and the two sides, with no tunnelling, diffusion or count of equivalent paths. Where two fragments meet, a constant is per site, and is to be multiplied by both coverages. The adsorbate's atoms vibrate harmonically on a rigid slab, with imaginary modes and those under 50 cm⁻¹ raised to that, which understates the entropy of what is loosely bound. They leave out the layer's own vibrations and the entropy of its arrangements.", "°C": [200, 300, 400], "forward": {"rev-vdW-DF2_zero_point_change_to_the_top_eV": -0.05, "rev-vdW-DF2_prefactor_over_the_top_at_300_°C_per_s": "7.4e+10", "log10_rate_constant_per_s": {"rev-vdW-DF2": [6.2, 7.0, 7.5], "r²SCAN+rVV10": [7.5, 8.0, 8.4], "optB88-vdW": [4.6, 5.7, 6.4], "RPBE": [2.1, 3.6, 4.7], "range": [5.4, 4.4, 3.7], "range_without_RPBE": [2.9, 2.3, 2.0]}}, "backward": {"rev-vdW-DF2_zero_point_change_to_the_top_eV": -0.07, "rev-vdW-DF2_prefactor_over_the_top_at_300_°C_per_s": "3.4e+12", "log10_rate_constant_per_s": {"rev-vdW-DF2": [0.8, 2.9, 4.4], "r²SCAN+rVV10": [-2.5, 0.1, 2.0], "optB88-vdW": [0.4, 2.5, 4.0], "RPBE": [-0.7, 1.6, 3.2], "range": [3.3, 2.8, 2.4], "range_without_RPBE": [3.3, 2.8, 2.4]}}, "from_the_gas": {"about": "Of an ideal gas that is trapped at every collision, and then either leaves or takes this step, on 15 sites a nm². It assumes a free way to where the path begins, which may be a ready hole in the layer, so the real chance may be orders of magnitude lower.", "collisions_per_site_and_s_at_10_Pa": [8400.0, 7600.0, 7000.0], "log10_chance_per_collision_if_the_way_in_is_free": {"rev-vdW-DF2": [-5.5, -5.4, -5.4], "r²SCAN+rVV10": [-4.6, -4.7, -4.7], "optB88-vdW": [-4.7, -4.7, -4.8], "RPBE": [-20.6, -17.9, -16.0], "range": [16.0, 13.2, 11.3], "range_without_RPBE": [0.9, 0.7, 0.7]}}}, "in_rev-vdW-DF2": {"apart": {"Si3H8*": "it lies clear of the slab", "H*": "H to 1 Si", "SiH3SiH2SiH2*": "Si to 1 Si"}, "along_the_path": {"before": {"eV_against_the_top_on_the_structures_mesh": -0.47, "parting_Si8–H11_Å": 1.49, "bonded": "it lies clear of the slab"}, "top": {"eV_against_the_top_on_the_structures_mesh": 0.0, "parting_Si8–H11_Å": 1.59, "bonded": "Si to 1 Pt; H to 1 Pt; H to 1 Si"}, "after": {"eV_against_the_top_on_the_structures_mesh": -0.72, "parting_Si8–H11_Å": 2.53, "bonded": "Si to 2 Pt and 1 Si; H to 1 Pt; H to 1 Si"}}, "at_the_top": {"bonds_to_the_slab_Å": {"Si8–Pt(s)": [2.63], "H9–Pt(s)": [1.72], "H11–Si(s)": [1.81]}, "own_bonds_Å": {"Si1–H2": 1.49, "Si1–H3": 1.49, "Si1–H4": 1.49, "Si1–Si5": 2.36, "Si5–H6": 1.5, "Si5–H7": 1.49, "Si5–Si8": 2.36, "Si8–H9": 1.71, "Si8–H10": 1.49, "Si8–H11": 1.59}, "bader_charge_e": 0.21, "bader_charges_e": {"Si1": 2.08, "Si5": 1.36, "Si8": 1.47}, "work_function_eV": {"the_layer_alone": 4.98, "with_it": 5.03}, "wavenumbers_cm-1": "73i 45 59 84 101 156 200 202 290 349 355 435 440 494 511 617 654 708 769 836 872 892 916 922 1022 1428 1506 2117 2156 2164 2174 2198 2199", "to_the_nearest_spectators_Å": ["H7–F(l) 2.47", "H10–P(l) 2.52", "H3–F(l) 2.84"], "structure_Å": "Si1 0.00 0.00 4.92; H2 0.38 1.03 5.93; H3 1.14 -0.23 4.00; H4 -0.36 -1.27 5.62; Si5 -1.89 0.80 3.77; H6 -3.15 0.28 4.39; H7 -1.96 2.29 3.74; Si8 -2.11 -0.01 1.56; H9 -0.48 0.18 1.09; H10 -2.51 -1.45 1.60; H11 -3.51 0.58 1.09; Pt(s) -0.63 -0.02 -0.61; Si(s) -4.57 0.62 -0.38; F(l) -1.13 4.03 2.20; P(l) -1.04 -3.47 1.89; F(l) 2.57 -1.54 1.92"}}, "notes": ["The two faces' tops are bound in unlike ways, so their difference includes a change of path.", "In RPBE the reactant lies above the free molecule at this structure, so barriers and rates from that state mean little there."], "doubts": ["Some of these results are doubtful; see the notes after them."], "notes_on_the_results": {"doubts": ["H*, with the layer, moves an atom of the slab by about 1.25 Å, so it doesn't simply lie on the face as that was cut.", "In rev-vdW-DF2 3 of 4 starts of SiH3SiH2SiH2* didn't stay as they were. The lowest of those bonded to a spectator, or changed or pushed off one, 0.65 eV below the given state, which may be short-lived."]}, "run_times": ["a search for a fragment's layers with the learned potential PET-MAD (144 atoms): 4,446 s on 16 vCPUs (AMD EPYC).", "anneals by molecular dynamics, and relaxations with a learned potential, and not DFT (124 atoms): 162 s on one shared H100.", "relaxations with a learned potential, and not DFT (124 atoms): 2 s on one shared H100.", "rev-vdW-DF2 relaxation of a slab in our DFT code, 5 runs (124 atoms): 294 to 715 s each on 16 vCPUs (AMD EPYC, Intel Xeon).", "rev-vdW-DF2 single point on a slab in our DFT code, with a search for lower electronic states, 4 runs (124 to 135 atoms): 66 to 1,160 s each on 16 vCPUs (AMD EPYC, Intel Xeon).", "a search for a fragment's poses with the learned potential PET-MAD (107 atoms): 632 s on 16 vCPUs (AMD EPYC).", "a search for a step's saddles with the learned potential PET-MAD, 3 runs (107 to 135 atoms): 1,270 to 3,250 s each on 16 vCPUs (AMD EPYC, Intel Xeon).", "a search for a fragment's poses among spectators with the learned potential PET-MAD (135 atoms): 772 s on 16 vCPUs (Intel Xeon).", "rev-vdW-DF2 search for a saddle and its ends in our DFT code, with the learned potential PET-MAD choosing the steps, 2 runs (135 atoms): 1,714 to 4,081 s each on 16 vCPUs (Intel Xeon).", "r²SCAN+rVV10 single point on a slab in our DFT code, with a search for lower electronic states, 2 runs (124 to 135 atoms): 276 to 622 s each on 16 vCPUs (Intel Xeon).", "optB88-vdW single point on a slab in our DFT code, with a search for lower electronic states, 2 runs (124 to 135 atoms): 64 to 120 s each on 16 vCPUs (Intel Xeon).", "RPBE single point on a slab in our DFT code, with a search for lower electronic states, 2 runs (124 to 135 atoms): 39 to 97 s each on 16 vCPUs (AMD EPYC, Intel Xeon).", "rev-vdW-DF2 force constants of an adsorbate by finite differences in our DFT code, 2 runs (135 atoms): 1,065 to 2,203 s each on 16 vCPUs (Intel Xeon)."]}